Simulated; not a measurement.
{"formula": "K4PdP2S8", "space_group": "P-1", "property": "vacancy", "of": {"defect": "K vacancy", "site": ["K", "2i", 0.2962, 0.3341, 0.1409], "charge": 0}, "method": {"name": "r²SCAN+rVV10 supercell, relaxed in a fixed cell", "program": "dft", "known_error": "In 25 pure metals the vacancy's energy was 0.3 eV from the measured one on average and up to 1.1 eV off, and five vacancies other than O's in compounds with a gap were 0.2 to 1.1 eV too low; no alloy or metallic compound was checked, and of magnetic compounds only two oxides, whose O vacancies were 0.3 and 0.9 eV too high."}, "notes": ["It is in a supercell of 60 atoms that repeats every 12.0 Å.", "In the compound the chemical potential of K is at most its element's, and wherever it is lower, the vacancy costs less by as much.", "This functional tends to spread holes that may really be localised, with a distortion and a deep level, and no starting structure was made to localise a single one.", "Only the neutral defect was calculated, though in a crystal with a gap a charged one may cost less.", "An element's sites are numbered in the order in which the structure lists them.", "The remaining notes are on the crystal's structure and ground state.", "The gap in r²SCAN+rVV10 is typically 20 to 30% too narrow, by our tests."], "structure": {"cell": {"a": 6.335, "b": 6.812, "c": 8.939, "alpha": 88.46, "beta": 81.84, "gamma": 84.4}, "sites": [["K", "2i", 0.2486, 0.7848, 0.5289], ["K", "2i", 0.2962, 0.3341, 0.1409], ["Pd", "1a", 0, 0, 0], ["P", "2i", 0.1728, 0.2719, 0.7371], ["S", "2i", 0.1369, 0.8074, 0.1923], ["S", "2i", 0.2177, 0.533, 0.8214], ["S", "2i", 0.2446, 0.2629, 0.5098], ["S", "2i", 0.3289, 0.041, 0.8492]], "relaxed_in": "r²SCAN+rVV10", "starting_structure": "a calculated one from the Materials Project"}, "values": {"formation_energy_with_its_atom_put_in_its_element_eV": 3.97, "the_same_with_no_atom_moved_eV": 4.08, "element_as": "bcc K (space group Im-3m)", "change_of_net_moment_muB": 0.9}, "ground_state": {"method": "r²SCAN+rVV10", "program": "dft", "energy_above_hull_meV_per_atom": 0, "magnetic_order": "none"}, "notes_on_the_results": {"notes": ["Of the sites that DFT relaxed, the cheapest is K2.", "Relaxing moves the nearest atoms: 8 S by between 0.13 Å inwards and 0.10 Å outwards; 1 Pd by 0.05 Å inwards; 1 P by 0.03 Å inwards.", "The crystal's gap in r²SCAN+rVV10 is 1.90 eV, and the vacancy leaves 1.0 holes in the valence band or near it.", "A learned potential (PET-OMat) gave DFT its first guesses, and found no other low minimum by pushing the atoms around this vacancy. From the undistorted crystal, DFT reached the same energy. Also relaxed: K1, 0.05 eV higher (its largest move is S's 0.33 Å)."]}, "run_times": {"this_property": ["The learned potential PET-OMat, relaxations of a supercell with a vacancy (59 atoms, 2 defect positions): 66 s on 16 vCPUs (AMD EPYC).", "r²SCAN+rVV10 relaxation in a fixed cell, 7 runs (8 k-points): from 31 s (59 atoms, 4 steps) to 69 s (59 atoms, spin-polarised, 5 steps) on 16 vCPUs (AMD EPYC), summing to 5.5 min.", "r²SCAN+rVV10 single point, 13 runs: from 10 s (15 atoms, 48 k-points) to 67 s (59 atoms, 12 k-points, spin-polarised) on 16 vCPUs (AMD EPYC), summing to 8.5 min.", "r²SCAN+rVV10 single point (15 atoms, 32 k-points): 15 s on 4 vCPUs (AMD EPYC).", "Together these used 4.1 vCPU-hours.", "Its runs, timed or not, include those on the perfect crystal, but not any shared ones behind its element's energy."]}}